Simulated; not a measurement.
{"formula": "MnF2", "space_group": "P4_2/mnm", "property": "sound speeds, the Debye temperature, and rough estimates of the thermal conductivity", "method": {"name": "Christoffel's equation for sound, starting from the crystal as relaxed in optB88-vdW", "program": "VASP 6.6.1", "run_in": "optB88-vdW", "by_quantity": ["Debye temperature, longitudinal speed of sound, transverse speed of sound: optB88-vdW, from the elastic constants"], "in_general": "The elastic constants, from strained cells in the ground state's own method, give the speeds and the Debye temperature. Cahill's model gives the conductivity of a glass, and Slack's formula a rough one for the crystal, with no scattering calculated and the anharmonicity guessed from Poisson's ratio. In our test on 51 measured crystals, with r²SCAN's elastic constants, Slack's was typically off by a factor of 2.6, either way. The ground state's own program gives the stresses. Our own scripts fit the elastic constants to them, and apply the published formulas."}, "structure": {"cell": {"a": 4.887, "c": 3.312}, "sites": [["Mn", "2a", 0, 0, 0], ["F", "4f", 0.3032, 0.3032, 0]], "relaxed_in": "optB88-vdW", "starting_structure": "a measured one from the Crystallography Open Database"}, "values": {"longitudinal_sound_speed_of_a_polycrystal_in_km/s": 5.7, "shear_sound_speed_of_a_polycrystal_in_km/s": 2.62, "Debye_mean_of_the_sound_speeds_in_km/s": 2.86, "highest_sound_speed_in_any_direction_in_km/s": 6.41, "lowest_sound_speed_in_any_direction_in_km/s": 1.51, "acoustic_impedance_of_a_polycrystal_in_MRayl": 22.3, "Debye_temperature_from_the_elastic_constants_in_K": 360, "least_lattice_thermal_conductivity_at_300_K_by_Cahill's_model_in_W/(m_K)": 0.95, "lattice_thermal_conductivity_at_300_K_by_Slack's_formula_in_W/(m_K)": 2.0}, "notes_on_the_results": {"notes": ["Sound, from the elastic constants by VASP's optB88-vdW: in a polycrystal 5.70 km/s lengthwise and 2.62 in shear, from a bulk modulus of 91.3 GPa, a shear modulus of 26.7 GPa and a density of 3.90 g/cm³. Its acoustic impedance is 22.3 MRayl.", "The three waves' speeds in km/s are 5.13, 4.13 and 2.57 along a; 6.34, 2.57 and 2.57 along c. Over all directions they range from 1.51 to 6.41.", "Debye temperature: 360 K, from a mean speed of 2.86 km/s, which is over the single crystal's directions and weights the slowest waves most.", "Cahill's model gives 0.95 W/(m K) at 300 K for the conductivity that its lattice would have as a glass, which is roughly the least that it could have.", "Slack's formula gives 2 W/(m K) at 300 K, for 6 atoms in the primitive cell and a Grüneisen parameter of 2.28, which is only guessed from Poisson's ratio, 0.37. No scattering of phonons was calculated."]}, "run_times": {"this_calculation": ["The learned potential PET-OMat, finite-difference Hessian to precondition DFT's relaxation, 5 runs (6 atoms): 8 to 9 s each on 4 vCPUs (AMD EPYC), summing to 42 s.", "VASP, optB88-vdW relaxation in a fixed cell for the elastic constants, 5 runs (6 atoms, 216 k-points, spin-polarised): from 69 s (2 steps) to 4.2 min (3 steps) on 16 vCPUs (AMD EPYC), summing to 14 min.", "Together these used 3.8 vCPU-hours."]}}